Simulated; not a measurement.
{"formula": "NiIr3", "space_group": "I4/mmm", "property": "optical response and colour of a metal", "method": {"name": "r²SCAN", "program": "dft", "known_error": "In our tests on 21 metals, its reflectance near 633 nm missed the measured one by 4 percentage points in the median, but by 19 to 28 in copper, TiN and AuAl₂, and in an earlier test by 38 in VN."}, "notes": ["The spectrum is that of independent particles, without local fields or spin–orbit coupling. The free electrons' damping isn't calculated, but taken as 0.1 eV. The transitions between bands are smeared by 0.1 eV, and their lifetimes, which would smooth peaks and dips, are left out.", "A reflectance is a flat surface's at normal incidence, and the colour is that of its mirror reflection in daylight. They and ε are means over polarisations. The film is free-standing and has that mean ε, and the sunlight is AM1.5G. The sphere is far smaller than the wavelength, and a value for a range is a mean over photon energy.", "These are the figures of the magnetic order that is given, and can change much with that order. The plasma energy and colour can be far off if the moments are false.", "The lowest plasmon is taken as the first energy at which ε₁ rises through zero with an ε₂ under 2, or under 5 if that zero is sharp.", "The remaining notes are on the crystal's structure and ground state.", "r²SCAN can give a metal moments that are too large, or that the real one lacks, and can choose the wrong order."], "caution": "The crystal's structure or ground state is in some doubt; see the notes after the results.", "structure": {"cell": {"a": 3.771, "c": 15.174}, "sites": [["Ni", "4e", 0, 0, 0.1224], ["Ir", "4c", 0, 0.5, 0], ["Ir", "4d", 0, 0.5, 0.25], ["Ir", "4e", 0, 0, 0.3735]], "relaxed_in": "r²SCAN", "starting_structure": "a calculated one from the Alexandria database"}, "values": {"unscreened_plasma_energy_of_free_electrons_eV": 5.64, "least_unscreened_plasma_energy_over_polarisations_eV": 4.46, "polarisation_of_plasmon_and_onset": "across c", "lowest_plasmon_eV": null, "interband_onset_eV": null, "reflectance_percent": {"450 nm": 72, "550 nm": 73, "633 nm": 74, "650 nm": 75}, "permittivity_at_633_nm": {"ε1": -21, "ε2": 36}, "interband_ε2": {"0.5 eV": 202, "0.75 eV": 131, "1 eV": 93, "1.25 eV": 61, "1.5 eV": 52, "2 eV": 35, "3 eV": 19, "5 eV": 6.7}, "plasmonic_quality_−ε1/ε2_at_633_nm": 0.59, "colour_CIELAB": {"L*": 89, "a*": 0, "b*": 1, "C*": 1}, "sunlight_absorbed_by_an_opaque_piece_percent": 23, "daylight_through_a_10_nm_film_percent": 10, "width_of_hyperbolic_range_eV": 0.0, "absorption_of_a_small_sphere_in_water_um2_per_um3": {"400 to 700 nm": 7.9, "700 to 1350 nm": 1.9}, "mean_interband_ε2_from_800_to_2500_nm": 101}, "ground_state": {"method": "r²SCAN", "program": "dft", "energy_above_hull_meV_per_atom": 58, "magnetic_order": "ferromagnetic"}, "notes_on_the_results": {"notes": ["The free electrons' plasma energy is 5.64 eV (6.1 across c and 4.5 along c). The plasmon is given for light polarised across c, where the crystal conducts best. That polarisation's ε₁ first rises through zero at 8.08 eV, but with an ε₂ of 3.7 that is too damped to count as a plasmon. With such a loss a zero counts only if its width is under a fifth of its energy, and this one's width is more than that energy. That polarisation has no plasmon up to 24 eV.", "For light polarised across c, the ε₂ of the transitions between bands is already over 1 at 0.3 eV, the lowest energy that is looked at, so no onset is given.", "At 633 nm, depending on the polarisation, it reflects 76% across c and 72% along c, a contrast of 4 points.", "The absorption of a small sphere of it in water has no strong, clear peak between 0.5 and 5 eV, but rises to 63 μm² per μm³ by 5 eV. The sphere's plasmon needs ε₁ near −3.5 and a small ε₂.", "The remaining notes are on the crystal's structure and ground state.", "Another structure of this formula, one from the Materials Project in space group I4/mmm too but with its atoms arranged differently, lies 39 meV per atom below the crystal."]}, "run_times": {"this_property": ["r²SCAN single point with independent-particle optics (8 atoms, 784 k-points, 392-point k-mesh for the optics, 147 bands, k·p interpolation between the k-points, spin-polarised): 3.6 min on 4 vCPUs (Intel Xeon)."]}}